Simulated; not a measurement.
{"formula": "MnSb2O4", "space_group": "P4_2/mbc", "property": "band gap", "method": {"name": "HSE06, without phonons or spin–orbit coupling, but for the values that name the coupling", "program": "dft", "known_error": "In our tests on eight chalcogenides of divalent manganese, HSE06 missed the measured gap by 0.3 eV on average, and was about 1 eV too narrow in the one oxide."}, "notes": ["Excitations within a partly filled d shell can absorb light far below this gap.", "That is with the moments along c, and is only an estimate, since a magnet's band edges may be other states in the two methods.", "The remaining notes are on the crystal's structure and ground state.", "r²SCAN+U can choose the wrong magnetic order, or give one to a crystal that really has none."], "structure": {"cell": {"a": 8.763, "c": 6.007}, "sites": [["Mn", "4d", 0, 0.5, 0.25], ["Sb", "8h", 0.1676, 0.18, 0], ["O", "8g", 0.18, 0.68, 0.25], ["O", "8h", 0.1438, 0.3999, 0]], "relaxed_in": "r²SCAN+U (U = 1.7 eV on Mn)", "starting_structure": "a calculated one from the Materials Project"}, "values": {"band_gap_eV": 2.73, "gap_type": "indirect, but nearly direct", "valence_top_at": "M", "conduction_bottom_at": "Γ", "least_direct_gap_eV": 2.75, "least_direct_gap_at": "Γ", "band_gap_with_spin_orbit_eV": 2.71, "sizes_of_the_largest_moments_within_atomic_spheres_μB": {"Mn": 4.22}}, "measured": ["Measured: band gap 2.65 eV (optical band gap).", "Measured: ordered moment 4.52 μB (for Mn, neutron powder diffraction).", "Measured: ordered moment 4.32 μB (for Mn, 5 K, neutron powder diffraction)."], "ground_state": {"method": "r²SCAN+U", "program": "dft", "energy_above_hull_meV_per_atom": 0, "band_gap_eV": 1.89, "band_gap_with_spin_orbit_eV": 1.88, "magnetic_order": "antiferromagnetic"}, "notes_on_the_results": {"notes": ["The gap with spin–orbit coupling is HSE06's, less the 0.02 eV that the coupling takes from the gap in r²SCAN+U on this structure."]}, "run_times": {"this_property": ["HSE06 single point (28 atoms, 16 k-points, spin-polarised): 59 s on 16 vCPUs (AMD EPYC)."]}}